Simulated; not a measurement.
{"formula": "NiMnS3", "space_group": "R-3", "property": "Bader charges", "method": {"name": "r²SCAN, with Bader's analysis of the density", "program": "our DFT code", "known_error": "In our tests on over 100 crystals, our DFT code's and VASP's mean charges of an element differed by 0.01 e in the median, and by about 0.3 e at most, in perchlorates, where our DFT code's match a calculation with all the electrons."}, "notes": ["A Bader charge is not an oxidation state: in a salt it's usually smaller, and in an alloy it also counts how the atoms share the space.", "Our own script averages the atoms' charges, and gives any maximum of the density on a bond between two like atoms of a non-metal or metalloid to those atoms.", "Electrons between the atoms, as in an electride, count as an atom's unless the density has a maximum there.", "The remaining notes are on the crystal's structure and ground state.", "r²SCAN can give a metal moments that are too large, or that the real one lacks, and can choose the wrong order."], "caution": "The crystal's structure or ground state is in some doubt; see the notes after the results.", "structure": {"cell": {"a": 5.868, "c": 15.9}, "sites": [["Ni", "6c", 0, 0, 0.1483], ["Mn", "6c", 0, 0, 0.3447], ["S", "18f", -0.0077, 0.3054, 0.7495]], "relaxed_in": "r²SCAN", "starting_structure": "a calculated one from the Alexandria database"}, "values": {"mean_charges_e": {"Ni": 0.84, "Mn": 1.31, "S": -0.72}, "mean_basin_volumes_Å3": {"Ni": 10.1, "Mn": 9.0, "S": 20.0}}, "ground_state": {"method": "r²SCAN", "program": "our DFT code", "energy_above_hull_meV_per_atom": 75, "magnetic_order": "ferrimagnetic"}, "notes_on_the_results": {"notes": ["The remaining notes are on the crystal's structure and ground state.", "The ground state's bands, in r²SCAN, touch or overlap only slightly, and that functional can close a real gap."]}, "run_times": {"this_property": ["Our DFT code, r²SCAN single point with Bader charges (10 atoms, 784 k-points, spin-polarised): 44 s on 16 vCPUs (Intel Xeon)."]}}